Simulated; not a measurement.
{"formula": "Y2Co2AlSn3", "space_group": "Cm", "property": "electric field gradients and quadrupole couplings", "method": {"name": "r²SCAN", "program": "dft", "known_error": "In our tests on 74 crystals, 83 quadrupole couplings of various elements lay typically 10% from the measured ones, and within 25% four times in five, though small ones can be far off."}, "notes": ["The gradients are for atoms at rest. Vzz is the tensor's principal value of largest size. A coupling is the size of eQVzz/h, for the isotope's tabulated quadrupole moment Q (Stone, IAEA, INDC(NDS)-0833, 2021). A site's number counts its element's sites in the structure's order.", "Spin–orbit coupling is left out, which can move the gradients at and beside Sn. In our tests it moved some heavy elements' by next to nothing, and Bi's in Bi₂Se₃ by over half.", "The remaining notes are on the crystal's structure and ground state.", "r²SCAN puts the magnetic metals Cr, Fe and Co too low in energy beside many of their compounds, so one that has been made can seem unstable, most of all where that element is among its competing phases."], "caution": "Some of these results are doubtful; see the notes after them.", "structure": {"cell": {"a": 10.523, "b": 4.186, "c": 7.115, "beta": 89.89}, "sites": [["Y", "2a", 0, 0, 0], ["Y", "2a", 0.1317, 0, 0.516], ["Co", "2a", 0.268, 0, 0.996], ["Co", "2a", 0.8456, 0, 0.5024], ["Al", "2a", 0.7239, 0, 0.8063], ["Sn", "2a", 0.4158, 0, 0.2986], ["Sn", "2a", 0.4155, 0, 0.7074], ["Sn", "2a", 0.7046, 0, 0.1969]], "relaxed_in": "r²SCAN", "starting_structure": "a calculated one from the Open Quantum Materials Database"}, "values": {"sites": {"Y1": {"Vzz_1e21_V_per_m2": -6.75, "asymmetry": 0.49}, "Y2": {"Vzz_1e21_V_per_m2": 4.97, "asymmetry": 0.93}, "Co1": {"Vzz_1e21_V_per_m2": -4.73, "asymmetry": 0.67, "isotope": "59Co", "quadrupole_coupling_size_MHz": 48.0, "highest_NQR_line_MHz": 9.8}, "Co2": {"Vzz_1e21_V_per_m2": 5.25, "asymmetry": 0.36, "isotope": "59Co", "quadrupole_coupling_size_MHz": 53.3, "highest_NQR_line_MHz": 11.3}, "Al": {"Vzz_1e21_V_per_m2": 2.95, "asymmetry": 0.0, "Vzz_axis": "along a", "isotope": "27Al", "quadrupole_coupling_size_MHz": 10.4, "highest_NQR_line_MHz": 3.13}, "Sn1": {"Vzz_1e21_V_per_m2": 14.3, "asymmetry": 0.41}, "Sn2": {"Vzz_1e21_V_per_m2": 7.21, "asymmetry": 0.71}, "Sn3": {"Vzz_1e21_V_per_m2": 17.1, "asymmetry": 0.1}}}, "ground_state": {"method": "r²SCAN", "program": "dft", "energy_above_hull_meV_per_atom": 135, "magnetic_order": "none"}, "notes_on_the_results": {"notes": ["By Löwdin's projections, Al's p orbital along the axis of Vzz holds 0.70 electrons, and the two across it 0.83 each on average. These counts move charge from anions to cations, so they compare only between sites with like neighbours, and to about 0.03 electron. In our tests an imbalance of under 0.2 electron followed the gradient poorly.", "At Y1, Y2, Co1, Co2, Sn1, Sn2 and Sn3, a coarser mesh of k-points may change the gradient by up to a quarter, or by 0.04 × 10²¹ V/m² where it is small.", "Where the asymmetry is near 1, Vzz's sign and axis say little."]}, "run_times": {"this_property": ["r²SCAN single point with electric field gradients, 2 runs (8 atoms): 40 s (1,296 k-points) and 62 s (2,520 k-points) on 16 vCPUs (AMD EPYC).", "r²SCAN single point (8 atoms, 576 k-points): 28 s on 16 vCPUs (AMD EPYC).", "Together these used 35 vCPU-minutes."]}}